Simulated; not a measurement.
{"formula": "Ba2InRuO6", "space_group": "Fm-3m", "property": "surface energy and band edges", "of": {"face": "(1 1 0)", "termination": "2 O, with Ba2InRuO2 at 1.39 Å beneath it as cut"}, "method": {"name": "r²SCAN on a slab, with HSE06 for the band edges that are marked so", "program": "dft"}, "notes": ["The cut parts a slightly buckled plane of atoms, and a face that ends in the whole plane can have very different values.", "The cut breaks 25.1 Ba–O (2.91 Å) and 8.4 In–O (2.15 Å) bonds per nm², for the two new faces together.", "The slab is bare and stoichiometric. A learned potential (PET-OMat) chose its cut and starting positions, from which r²SCAN relaxed it, with its middle held.", "The remaining notes are on the crystal's structure and ground state.", "r²SCAN can choose the wrong magnetic order, or give one to a crystal that really has none."], "caution": "Some of these results are doubtful; see the notes after them.", "values": {"surface_energy_J_per_m2": null, "ionisation_energy_eV": null, "electron_affinity_eV": null}, "structure": {"cell": {"a": 8.216}, "sites": [["Ba", "8c", 0.25, 0.25, 0.25], ["In", "4a", 0, 0, 0], ["Ru", "4b", 0.5, 0.5, 0.5], ["O", "24e", 0.2614, 0, 0]], "relaxed_in": "r²SCAN", "starting_structure": "a calculated one from the Alexandria database", "slab": {"atoms": 60, "thickness_A": 17.4, "surface_cell": {"a": 5.81, "b": 8.22, "gamma": 90.0}}}, "ground_state": {"method": "r²SCAN", "program": "dft", "energy_above_hull_meV_per_atom": 0, "magnetic_order": "antiferromagnetic"}, "notes_on_the_results": {"notes": ["The slab, or the cell that it's set against, may not have kept the crystal's state of spins and orbitals, since the slab has under a quarter of that cell's gap. So its figures are unreliable, and none is given as a value.", "The remaining notes are on the crystal's structure and ground state.", "Without a U, the gap in r²SCAN of a compound with moments on an open d shell can be several times too narrow.", "The ground state leaves out spin–orbit coupling, which is strong on Ru, and can change or remove the moments, and with them the order and any gap."], "on_the_method": {"known_error": "None applies, since it gives no value."}}, "run_times": {"this_property": ["The learned potential PET-OMat, first guess at the structure, which DFT may not use (20 atoms): 10 s on 4 vCPUs (AMD EPYC).", "The learned potential PET-OMat, screening and relaxations of candidate slabs, 4 runs: from 66 s (at most 96 atoms, 1 face) to 9.8 min (at most 200 atoms, 2 faces) on 16 vCPUs, summing to 17 min.", "r²SCAN single point, 15 runs (spin-polarised): from 23 s (40 atoms, 25 k-points, cell with vacuum) to 17 min (100 atoms, 60 k-points, cell with vacuum) on 16 vCPUs (AMD EPYC), summing to 62 min.", "r²SCAN single point, 5 runs (spin-polarised): from 18 s (20 atoms, 48 k-points) to 40 s (40 atoms, 9 k-points, cell with vacuum) on 4 vCPUs (AMD EPYC), summing to 2.2 min.", "r²SCAN relaxation in a fixed cell, 10 runs (spin-polarised, cell with vacuum): from 24 s (40 atoms, 9 k-points, 5 steps) to 11 min (100 atoms, 28 k-points, 6 steps) on 16 vCPUs (AMD EPYC), summing to 35 min.", "HSE06 single point with band energies (20 atoms, 32 k-points, bands at 1 k-point, spin-polarised): 34 s on 16 vCPUs (AMD EPYC).", "r²SCAN single point with band energies (20 atoms, 32 k-points, bands at 1 k-point, spin-polarised): 14 s on 4 vCPUs (AMD EPYC).", "r²SCAN single point with band energies, 3 runs (spin-polarised, cell with vacuum): from 88 s (60 atoms, 25 k-points, bands at 17 k-points) to 14 min (100 atoms, 60 k-points, bands at 18 k-points) on 16 vCPUs (AMD EPYC), summing to 18 min.", "HSE06 single point, 4 runs (spin-polarised, cell with vacuum): from 2.2 min (40 atoms, 9 k-points) to 8.6 min (60 atoms, 8 k-points) on 16 vCPUs (AMD EPYC), summing to 19 min.", "Together these used 41 vCPU-hours.", "These runs were for 4 cuts of its faces together."]}}